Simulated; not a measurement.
{"formula": "Ti6Ni7Zn16", "space_group": "Fm-3m", "property": "magnetic moments under pressure", "method": {"name": "r²SCAN, from cells of slightly less and more volume with the shape and atoms relaxed, at 0 K", "program": "dft", "known_error": "In our tests of r²SCAN on three strongly magnetic metals, the net moment's fall with pressure was within 12% of the measured one in two of them, but three times too small in YFe₂, and in 29 crystals whose d ln m/d ln V was 1 or more, another meta-GGA found no magnetic order in half, and typically differed by a factor of two in the rest."}, "notes": ["The remaining notes are on the crystal's structure and ground state.", "r²SCAN can give a metal moments that are too large, or that the real one lacks, and can choose the wrong order."], "structure": {"cell": {"a": 11.633}, "sites": [["Ti", "24e", 0.3087, 0, 0], ["Ni", "4a", 0, 0, 0], ["Ni", "24d", 0, 0.25, 0.25], ["Zn", "32f", 0.119, 0.119, 0.119], ["Zn", "32f", 0.3358, 0.3358, 0.3358]], "relaxed_in": "r²SCAN", "starting_structure": "a calculated one from the Materials Cloud three-dimensional crystals database, as copied in the data set Massive Atomic Diversity"}, "values": {"log_moment_slope_with_log_volume": 1.33, "hydrostatic_bulk_modulus_GPa": 136}, "ground_state": {"method": "r²SCAN", "program": "dft", "energy_above_hull_meV_per_atom": 68, "magnetic_order": "ferromagnetic"}, "notes_on_the_results": {"notes": ["With 2% less and more volume (steps of 0.02 in ln V), and the shape and atoms relaxed, in the same magnetic order, the pressure changes by +2.85 and −2.59 GPa, which is a bulk modulus of 136 GPa.", "The integral of the spin density's size, which is 0.24 μB per atom, changes by −2.63% when squeezed and by +2.69% when stretched, so d ln m/d ln V is 1.33. The net moment changes by −0.142 and +0.140 μB per formula unit."]}, "run_times": {"this_property": ["r²SCAN relaxation in a fixed cell, 3 runs (29 atoms, 6×6×6 k-mesh, spin-polarised): from 35 s (1 step) to 50 s (3 steps) on 16 vCPUs (AMD EPYC), summing to 2.2 min."]}}